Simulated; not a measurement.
{"formula": "Cs4H2BrCl", "space_group": "P2/m", "property": "effective masses", "method": {"name": "r²SCAN+rVV10 without spin–orbit coupling or phonons, as the bare bands' conductivity masses, averaged over each edge's carriers at 300 K", "program": "The DFT code and BoltzTraP2 26.3.1", "known_error": "We have no test on bands as narrow as its holes', whose masses depend strongly on the functional, and whose real carriers often hop as small polarons, while in our tests the electrons' masses of 12 semiconductors were 8% off HSE06's."}, "notes": ["A carrier's mass is the harmonic mean over directions.", "The distance to the next band is the least at one k-point, among the states within 0.1 eV of the edge.", "A density-of-states mass gives the effective density of states at 300 K, and can lie under the conductivity mass where a band isn't parabolic.", "Coordinates of k are in the reciprocal axes of the conventional cell.", "The remaining notes are on the crystal's structure and ground state.", "The gap in r²SCAN+rVV10 is typically 20 to 30% too narrow, by our tests."], "structure": {"cell": {"a": 8.182, "b": 4.721, "c": 8.261, "beta": 109.27}, "sites": [["Cs", "2m", 0.2684, 0, 0.7837], ["Cs", "2n", 0.2477, 0.5, 0.222], ["H", "1a", 0, 0, 0], ["H", "1e", 0.5, 0.5, 0], ["Br", "1f", 0, 0.5, 0.5], ["Cl", "1g", 0.5, 0, 0.5]], "relaxed_in": "r²SCAN+rVV10", "starting_structure": "a calculated one from the Alexandria database"}, "values": {"electron_mass_mₑ": 0.55, "electron_masses_by_direction_mₑ": {"along b": 0.53, "along a": 0.53, "normal to the ab plane": 0.59}, "electron_density_of_states_mass_mₑ": 0.53, "effective_density_of_conduction_states_at_300_K_per_cm3": 9.8e+18, "conduction_bottom_at": "zone-boundary point k = (0, 0, 0.5)", "distance_to_the_next_conduction_band_eV": 0.29, "hole_mass_mₑ": 14, "hole_masses_by_direction_mₑ": {"along b": 9.9, "at 15° from a": 16, "at 15° from the normal to the ab plane": 22}, "hole_density_of_states_mass_mₑ": 10, "effective_density_of_valence_states_at_300_K_per_cm3": 8.1e+20, "valence_top_at": "zone-boundary point k = (0.5, 0.5, 0)", "distance_to_the_next_valence_band_eV": 0.09}, "ground_state": {"method": "r²SCAN+rVV10", "program": "dft", "energy_above_hull_meV_per_atom": 37, "magnetic_order": "none"}, "run_times": {"this_property": ["r²SCAN+rVV10 single point with band energies, 2 runs (8 atoms, 32 k-points): 5 s (bands at 5 k-points) and 16 s (bands at 52 k-points) on 4 vCPUs (AMD EPYC).", "r²SCAN+rVV10 single point with band energies, 4 runs (8 atoms, 32 k-points): from 9 s (bands at 160 k-points) to 24 s (bands at 320 k-points) on 16 vCPUs (Intel Xeon), summing to 59 s.", "BoltzTraP2, band interpolation and Boltzmann transport (8 atoms, 4 bands, 460 irreducible k-points): 12 s on 4 vCPUs (AMD EPYC).", "Together these used 18 vCPU-minutes."]}}